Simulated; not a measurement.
{"formula": "LiTaO3", "space_group": "R3c", "property": "the gap and the moments in HISS, a hybrid with two range separations", "method": {"name": "a middle-range hybrid, starting from the crystal as relaxed in r²SCAN", "program": "dft", "run_in": "HISS", "in_general": "HISS has exact exchange only at middle range (Lucero et al., 2012). Spin–orbit coupling and zero-point motion are left out. Allowing for those, in our tests it usually beat HSE06 in main-group semiconductors above 1.5 eV (tetrahedral ones mostly within 0.3), copper and silver halides, and wide-gap ionic crystals, though there it stays too narrow. Narrower gaps were too wide, and transition-metal oxides' by up to 3 eV. The DFT code gives the levels and the moments, and our own scripts find the band edges among them.", "caveats": ["The authors of HISS fitted its three parameters partly to the band gaps of a small set of solids, and this crystal may have been among them."]}, "notes": ["The DFT code calculated the crystal as relaxed in r²SCAN, with no atom moved, in HISS, which has exact exchange only at middle range, on PBE: at most 36%, where two electrons are 0.8 Å apart, and none where they meet or are far apart."], "values": {"band_gap_by_HISS_in_eV": 6.26, "excess_of_the_least_direct_gap_over_the_band_gap_by_HISS_in_eV": 0.03}, "structure": {"cell": {"a": 5.136, "c": 13.8}, "sites": [["Li", "6a", 0, 0, 0], ["Ta", "6a", 0, 0, 0.2168], ["O", "18b", 0.0471, 0.3437, 0.2856]], "relaxed_in": "r²SCAN", "starting_structure": "a measured one from the Crystallography Open Database"}, "notes_on_the_results": {"notes": ["Band gap (HISS): 6.26 eV, indirect, from a point near k = (0.01, 0.03, 0.47) to Γ. At their nearest, the two edges' k-points lie 0.22 Å⁻¹ apart. The least direct gap is 6.29 eV, at Γ. r²SCAN's own gap is 4.36 eV, and its least direct gap is 4.39 eV. Here k is in the reciprocal axes of the conventional cell."]}, "run_times": {"this_calculation": ["HISS single point with band energies (10 atoms, 4×4×4 k-mesh, bands at 3 k-points): 23 s on 16 vCPUs (AMD EPYC)."]}}